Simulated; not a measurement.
{"formula": "Li8PuS6", "space_group": "R-3", "property": "effective masses", "method": {"name": "r²SCAN without spin–orbit coupling or phonons, as the bare bands' conductivity masses, averaged over each edge's carriers at 300 K", "program": "The DFT code and BoltzTraP2 26.3.1", "known_error": "We have no test on magnets or on bands as narrow as its electrons', whose masses depend strongly on the functional, and whose real carriers often hop as small polarons."}, "notes": ["A carrier's mass is the harmonic mean over directions.", "The distance to the next band is the least at one k-point, among the states within 0.1 eV of the edge.", "The masses are averaged over magnetic domains.", "A density-of-states mass is that of one band with both spins which would hold as many carriers.", "The moments are held in their order, which a real crystal may have lost at 300 K. Another order, even of nearly the same energy, can halve or double a heavy mass.", "Values are capped at 50 mₑ. A heavier mass is only rough, and the interpolation's noise can make it far too light.", "In reality an actinide's 5f bands are much changed by spin–orbit coupling and by correlation, which are left out, so the figures for any edge that is made of them are only a rough guide.", "Coordinates of k are in the reciprocal axes of the conventional cell.", "The remaining notes are on the crystal's structure and ground state.", "A partly filled 5f shell has several states in r²SCAN, and a calculation can end in one that is up to 0.1 eV per atom above the lowest, with another gap and another ranking of the magnetic orders.", "r²SCAN puts the filled 5f levels of plutonium too high and the empty ones too low, so the real gap may be much wider than r²SCAN's.", "r²SCAN can choose the wrong magnetic order, or give one to a crystal that really has none."], "caution": "Some of these results are doubtful; see the notes after them.", "structure": {"cell": {"a": 6.839, "c": 19.157}, "sites": [["Li", "6c", 0, 0, 0.3379], ["Li", "18f", 0.0092, 0.3528, 0.8773], ["Pu", "3a", 0, 0, 0], ["S", "18f", 0.0061, 0.3255, 0.081]], "relaxed_in": "r²SCAN", "starting_structure": "a calculated one from the Alexandria database"}, "values": {"electron_mass_mₑ": 17, "electron_masses_by_direction_mₑ": {"in the ab plane": 12, "along c": "over 50"}, "electron_density_of_states_mass_mₑ": 12, "effective_density_of_conduction_states_at_300_K_per_cm3": 1e+21, "conduction_bottom_at": "zone-boundary point k = (0.5, 0, 0.5)", "distance_to_the_next_conduction_band_of_its_spin_eV": 0.16, "distance_to_the_conduction_bottom_of_the_other_spin_eV": 1.16, "hole_mass_mₑ": 2.1, "hole_masses_by_direction_mₑ": {"in the ab plane": 2.0, "along c": 2.5}, "hole_density_of_states_mass_mₑ": 1.3, "effective_density_of_valence_states_at_300_K_per_cm3": 3.5e+19, "valence_top_at": "Γ", "distance_to_the_next_valence_band_of_its_spin_eV": 0.19, "distance_to_the_valence_top_of_the_other_spin_eV": 0.6}, "ground_state": {"method": "r²SCAN", "program": "dft", "energy_above_hull_meV_per_atom": 6, "magnetic_order": "ferromagnetic", "kind_of_order_is_decided_in_this_method": false}, "notes_on_the_results": {"notes": ["Electrons, whose edge lies at the zone-boundary point k = (0.5, 0, 0.5): 11.8 mₑ in the ab plane and 95 along c, with a harmonic mean of 16.7. Their density-of-states mass, that of one band with both spins which would hold as many carriers as all their valleys do, is 11.8 mₑ. At the edge's own wavevector, the next band of its spin lies 0.31 eV higher. Among the states within 0.1 eV of the edge, that vertical distance falls to about 0.16 eV. The other spin's edge lies about 1.16 eV higher.", "The gap of these bands, 0.83 eV, is well under HSE06's, 2.12, so their edges may be other states than the real ones, or have other shapes.", "The remaining notes are on the crystal's structure and ground state.", "The ground state's moments on plutonium are the spins alone, without the orbital moments that spin–orbit coupling brings. The real moments on plutonium, and their order, may be quite different, or they may vanish.", "The magnetic order is undecided, since the lowest states are too close to rank with confidence.", "The gap depends on the order: in r²SCAN and on the same k-points, another state, with opposed spins and no net moment, has a gap that is 0.12 eV wider.", "A distortion to a lower symmetry strains the crystal by up to 0.4% and shifts atoms by up to 0.01 Å, which is averaged out in the structure that is given."]}, "run_times": {"this_property": ["r²SCAN single point with band energies, 6 runs (15 atoms, 168 k-points, spin-polarised): from 52 s (bands at 112 k-points) to 2.8 min (bands at 320 k-points) on 16 vCPUs (Intel Xeon), summing to 11 min.", "BoltzTraP2, band interpolation and Boltzmann transport (15 atoms, 6 bands, 468 irreducible k-points): 10 s on 4 vCPUs (AMD EPYC).", "Together these used 2.9 vCPU-hours."]}}